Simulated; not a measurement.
{"material": "amorphous Hf₄₁Zr₃₅Al₂₄ oxynitride with 10% N", "family": "amorphous high-κ oxides", "design": {"base": "Hf", "second": "Al", "second_percent": 24, "third": "Zr", "third_percent": 35, "fourth": null, "fourth_percent": 0, "nitrogen": 10}, "nominal_atomic_percent": {"Al": 8.6, "Hf": 14.69, "N": 6.42, "O": 57.75, "Zr": 12.54}, "method": "One cell of this glass, which learned potentials quenched from the melt and DFT then relaxed. One cell's values scatter about the glass's. Springs kept the hot anions from pairing. So fast a quench leaves more disorder than a real glass has, and the composition may really crystallise or unmix. VASP then calculated the cells in r²SCAN+rVV10 at one k-point, without spin. A cell counts as relaxed if no force is over 0.15 eV/Å. A learned potential proposes how the ions follow a strain or a field, and directions in which it slides are pinned. That can leave one cell's modulus a fifth too high. The moduli are Voigt's averages, an upper bound. Neighbours are counted within 1.32 times the cation's usual distance to its three nearest anions, and their means are over the cations. The mean bond length averages each kind of bond's median. The formation energy is from the elements' crystals and molecules, whose runs had their own cutoff and k-meshes, with no correction. The electrons' responses are plain r²SCAN's. The spectrum is of independent electrons on a finer mesh, with the empty bands raised by HSE06's shift. Tauc's line is fitted where α is 30,000 to 200,000 per cm, and no gap is given where it ends well below the cells' lowest transitions. The index is at 633 nm, from ε∞ in a finite field, with that spectrum's dispersion.", "check_against_measurements": {"summary": "Against measurements on dense films and bulk glasses of oxides and oxynitrides, this method's mean error, and its root-mean-square error in a change, were: density 1% low and 5% (45 cases); Young's modulus 18% low and 21% (29 cases); index 1% high and 3% (34 cases); dielectric constant κ 3% low and 37% (76 cases); Tauc gap 13% low and 23% (31 cases, and 1 with no value). Over amorphous materials of all sorts, they were 1% high and 2% for 50 bond lengths, and 1% high and 13% for 53 coordination numbers. No formation energy or thermal conductivity was compared.", "properties": {"density": {"bar": "met", "least_change_taken_as_resolved": "12%"}, "Young's modulus": {"bar": "missed, with an error in a change of 21% (23% among films), against a bar of 11% and 64% for predicting no change", "least_change_taken_as_resolved": "26%"}, "refractive index": {"bar": "missed, with an error in a change of 4.1% among films, against a bar of 3.5% and 19% for predicting no change", "least_change_taken_as_resolved": "7%"}, "dielectric constant κ": {"bar": "missed, with an error in a change of 37% (45% among films), against a bar of 15% and 90% for predicting no change", "least_change_taken_as_resolved": "57%"}, "Tauc gap": {"bar": "missed, with an error in a change of 23%, against a bar of 9% and 39% for predicting no change", "least_change_taken_as_resolved": "26%"}, "mean bond length": {"bar": "missed, with an error in a change of 2.7% among films, against a bar of 2% and 22% for predicting no change", "least_change_taken_as_resolved": "4%"}, "mean coordination number": {"bar": "missed, with an error in a change of 13% (15% among films), against a bar of 10% and 69% for predicting no change", "least_change_taken_as_resolved": "17%"}}}, "known_limit": "In the comparison with measurements, five of nine films with much La or Zr had a calculated κ of 1.6 to 1.8 times the measured one, though two of LaLuO₃ had a third too little. So a rise in κ that comes from adding either may not be real.", "atoms_in_the_cell": {"Al": 9, "Hf": 15, "N": 7, "O": 59, "Zr": 13}, "density_g_per_cm3": 6.683, "youngs_modulus_gpa": 102.621, "mean_coordination": 5.703, "mean_bond_length_angstrom": 2.065, "formation_energy_ev_per_atom": -3.311, "static_dielectric_constant": 19.888, "refractive_index": 2.109, "tauc_gap_ev": 4.472, "bulk_modulus_gpa": 100.187, "shear_modulus_gpa": 38.6, "electronic_dielectric_constant": 4.289, "hse06_gap_between_levels_at_gamma_ev": 4.268, "failures": [], "structure_from_the_learned_potential": {"cubic_cell_side_angstrom": 10.892, "positions_angstrom": {"Al": [[10.635, 5.526, 2.482], [9.888, 2.404, 5.691], [4.857, 2.15, 5.021], [6.429, 9.659, 1.605], [7.231, 4.033, 5.78], [3.588, 8.581, 6.044], [5.415, 3.306, 2.031], [3.086, 1.337, 2.769], [2.924, 10.675, 8.332]], "Hf": [[6.905, 1.523, 10.518], [7.959, 1.32, 3.472], [3.828, 8.428, 2.925], [4.853, 8.044, 8.286], [9.488, 10.349, 0.516], [5.537, 6.684, 0.41], [9.505, 9.231, 5.317], [0.461, 1.588, 8.299], [10.0, 5.091, 7.532], [8.091, 4.462, 0.931], [1.746, 0.054, 10.886], [4.907, 5.81, 5.298], [1.274, 6.926, 5.049], [0.65, 9.35, 2.815], [10.875, 2.114, 2.141]], "N": [[3.77, 6.781, 1.568], [1.03, 5.888, 1.208], [3.986, 6.889, 9.836], [2.458, 1.304, 9.247], [0.776, 1.946, 6.115], [4.197, 9.836, 7.432], [6.596, 7.62, 9.351]], "O": [[7.0, 5.536, 4.899], [1.309, 10.655, 7.467], [6.561, 5.08, 10.463], [0.412, 0.203, 1.556], [1.882, 7.805, 3.209], [5.512, 3.644, 5.693], [7.35, 9.815, 7.173], [8.006, 2.52, 5.384], [9.008, 1.069, 1.79], [3.181, 1.817, 5.38], [8.293, 2.804, 10.712], [7.798, 8.312, 4.633], [6.85, 7.908, 1.508], [3.612, 4.634, 4.167], [10.267, 4.155, 5.848], [5.94, 0.851, 5.557], [8.925, 5.927, 2.422], [4.295, 9.548, 4.634], [2.223, 9.384, 9.487], [8.638, 6.635, 7.883], [5.426, 7.894, 6.25], [2.382, 10.691, 3.414], [4.374, 3.725, 8.996], [5.385, 7.242, 3.718], [10.758, 0.429, 9.933], [2.947, 7.417, 7.495], [1.851, 9.11, 1.054], [5.227, 5.801, 7.47], [6.602, 1.378, 8.625], [2.26, 4.579, 10.014], [5.376, 2.387, 0.428], [9.443, 1.51, 7.328], [7.345, 10.529, 0.313], [9.895, 2.109, 3.914], [3.093, 1.107, 1.027], [3.767, 3.887, 1.436], [0.313, 6.591, 6.805], [0.917, 5.213, 3.859], [2.465, 4.728, 6.61], [8.342, 10.877, 5.115], [6.788, 10.497, 3.12], [0.068, 3.654, 8.618], [0.016, 10.456, 4.474], [4.71, 9.488, 1.521], [9.28, 5.229, 10.312], [10.529, 7.848, 4.24], [9.794, 9.038, 1.915], [10.095, 3.948, 1.677], [10.022, 8.946, 7.203], [1.009, 2.67, 0.376], [1.722, 2.498, 3.189], [0.936, 6.895, 9.368], [7.136, 2.903, 2.477], [1.753, 8.883, 5.832], [9.434, 8.975, 9.971], [3.309, 7.057, 5.025], [4.679, 2.083, 3.228], [7.969, 4.289, 7.375], [6.274, 5.214, 1.947]], "Zr": [[0.285, 4.498, 10.652], [6.94, 5.623, 8.607], [3.348, 2.833, 10.476], [1.735, 0.223, 5.443], [3.296, 5.299, 8.436], [7.526, 0.982, 6.951], [2.75, 5.272, 2.394], [7.318, 6.819, 3.278], [2.225, 7.364, 0.036], [8.3, 8.514, 8.512], [1.824, 3.496, 5.204], [6.229, 9.632, 5.224], [1.049, 8.333, 7.943]]}}, "structure_relaxed_by_dft": {"cubic_cell_side_angstrom": 10.855, "positions_angstrom": {"Al": [[10.588, 5.503, 2.471], [9.845, 2.38, 5.678], [4.837, 2.17, 5.003], [6.444, 9.609, 1.568], [7.216, 4.034, 5.759], [3.556, 8.532, 6.01], [5.396, 3.354, 2.027], [3.087, 1.348, 2.773], [2.924, 10.635, 8.313]], "Hf": [[6.915, 1.526, 10.552], [7.919, 1.319, 3.461], [3.756, 8.527, 2.835], [4.825, 8.032, 8.249], [9.474, 10.29, 0.5], [5.512, 6.671, 0.422], [9.464, 9.211, 5.31], [0.453, 1.565, 8.272], [9.961, 5.076, 7.546], [8.066, 4.455, 0.929], [1.766, 0.065, 0.016], [4.905, 5.818, 5.272], [1.255, 6.87, 5.055], [0.633, 9.282, 2.822], [10.817, 2.089, 2.116]], "N": [[3.749, 6.813, 1.563], [1.027, 5.881, 1.21], [3.98, 6.848, 9.806], [2.456, 1.296, 9.226], [0.772, 1.912, 6.109], [4.172, 9.815, 7.365], [6.56, 7.589, 9.336]], "O": [[6.999, 5.536, 4.881], [1.31, 10.61, 7.457], [6.544, 5.063, 10.445], [0.408, 0.167, 1.56], [1.874, 7.743, 3.226], [5.498, 3.656, 5.681], [7.304, 9.778, 7.136], [7.975, 2.522, 5.359], [8.956, 1.048, 1.767], [3.167, 1.801, 5.336], [8.318, 2.798, 10.678], [7.773, 8.295, 4.632], [6.861, 7.873, 1.488], [3.591, 4.609, 4.168], [10.252, 4.125, 5.858], [5.918, 0.863, 5.512], [8.879, 5.899, 2.39], [4.251, 9.506, 4.612], [2.219, 9.339, 9.479], [8.587, 6.628, 7.834], [5.393, 7.855, 6.22], [2.413, 10.623, 3.372], [4.364, 3.688, 8.934], [5.358, 7.282, 3.681], [10.725, 0.408, 9.911], [2.927, 7.399, 7.487], [1.945, 9.087, 1.125], [5.205, 5.788, 7.443], [6.619, 1.337, 8.661], [2.26, 4.565, 9.984], [5.37, 2.427, 0.426], [9.397, 1.49, 7.304], [7.355, 10.457, 0.28], [9.853, 2.088, 3.899], [3.11, 1.122, 1.036], [3.741, 3.918, 1.44], [0.282, 6.583, 6.801], [0.887, 5.178, 3.853], [2.393, 4.723, 6.596], [8.315, 10.855, 5.089], [6.756, 10.449, 3.09], [0.089, 3.62, 8.593], [0.031, 10.413, 4.457], [4.73, 9.473, 1.405], [9.252, 5.198, 10.198], [10.481, 7.82, 4.239], [9.761, 8.969, 1.897], [10.066, 3.936, 1.657], [9.977, 8.942, 7.193], [0.998, 2.616, 0.361], [1.696, 2.461, 3.176], [0.915, 6.848, 9.341], [7.131, 2.903, 2.42], [1.728, 8.833, 5.815], [9.455, 8.904, 9.928], [3.279, 6.995, 5.043], [4.677, 2.109, 3.214], [7.95, 4.268, 7.353], [6.223, 5.19, 1.964]], "Zr": [[0.287, 4.464, 10.607], [6.92, 5.598, 8.589], [3.356, 2.834, 10.452], [1.752, 0.204, 5.427], [3.283, 5.271, 8.391], [7.473, 0.985, 6.939], [2.735, 5.313, 2.417], [7.293, 6.823, 3.275], [2.222, 7.349, 0.021], [8.259, 8.49, 8.495], [1.776, 3.487, 5.182], [6.189, 9.595, 5.187], [1.014, 8.311, 7.925]]}}, "run_times": ["melt and quench on the learned potential PET-MAD-S 1.6 (with VASP's single points, to correct its pressure), 6 runs (98 to 103 atoms): 3,994 to 7,244 s each on 4 vCPUs (AMD EPYC, Intel Xeon).", "r²SCAN+rVV10 relaxation in VASP, 6 runs (98 to 103 atoms): 337 to 1,197 s each on 16 vCPUs (AMD EPYC, Intel Xeon).", "r²SCAN response to a field in VASP, 4 runs (98 to 103 atoms): 840 to 2,332 s each on 16 vCPUs (AMD EPYC, Intel Xeon).", "r²SCAN+rVV10 force constants in VASP, 4 runs (98 to 103 atoms): 697 to 1,051 s each on 16 vCPUs (AMD EPYC, Intel Xeon).", "r²SCAN+rVV10 elastic constants in VASP, 6 runs (98 to 103 atoms): 645 to 1,458 s each on 16 vCPUs (AMD EPYC, Intel Xeon).", "HSE06 levels in VASP, 4 runs (98 to 103 atoms): 129 to 320 s each on 16 vCPUs (AMD EPYC).", "r²SCAN optical spectrum in VASP, 4 runs (98 to 103 atoms): 405 to 965 s each on 16 vCPUs (AMD EPYC, Intel Xeon)."]}